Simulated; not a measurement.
{"material": "amorphous Si₀.₆Ta₀.₄O₁.₆N₀.₄ on monolayer MoTe₂", "family": "amorphous insulators on monolayer channels", "design": {"channel": "MoTe2", "host": "Si", "guest": "Ta", "share": 0.4, "nitrogen": 0.2}, "what": "one periodic stack of amorphous Si₀.₆Ta₀.₄O₁.₆N₀.₄ and monolayer MoTe₂, with two interfaces", "formula": "Mo12Ta20H8N20O84Si30Te24", "method": "A stack is periodic, with one perfect trigonal prismatic sheet of 12 formula units between the two faces of a film of the insulator. The film was melted and quenched alone by the learned potential PET-MAD, with every mass set to 25 u, and four hydrogens on each face, which extra anions balance (two H₂O in an oxide). Restraints kept it within 21 Å, the anions apart, and each hydrogen on an anion near its face. That potential, with D3's dispersion, laid the sheet on the film and set the stack's height. Then r²SCAN+rVV10 relaxed its atoms for up to about eight steps at Γ, and r²SCAN at one other k-point lined up the sheet and the film's middle by the potentials at their atoms. The insulator's edges are medians over 6 cells of the glass alone, which PET-MAD quenched and r²SCAN relaxed. They are from PBE0 with 1/ε∞ of exact exchange, in one snapshot of PET-MAD's zero-point and 300 K vibrations. The sheet is cut from the 2H crystal, as r²SCAN+rVV10 relaxes that. Its edges are the free sheet's in HSE06, each moved as spin–orbit coupling moves r²SCAN's. The code is our DFT code, but for the crystal, the spin–orbit shifts and the glass's ε∞, which are VASP's.", "check_against_measurements": {"summary": "This method failed its check, against 20 barriers for holes by photoemission on MoS₂ and WS₂ of one or more layers. A change of insulator was 1.31 eV off (root mean square), where 0.5 was allowed and predicting no change gives 1.28. The values were 1.0 eV off, and the worst, one each of TiO₂ and ZnO, 2.5 eV. Three changes of channel on silica were 0.95 eV off, against 0.57. Six conduction edges by internal photoemission were from 0.4 eV too low to 1.4 eV too high. These figures are from before hydrogen was tethered to the anions in the melt. The channel's gap, which the barrier for electrons subtracts, is unchecked, as are the density, the permittivity and the bonds.", "properties": {}}, "caveats": ["The barriers rest on the dipoles of the film's faces, which the potential and the assumed amount of hydrogen set, and the standard errors leave that out. The potential feels no long-range field, and nothing keeps a film unpolarised. So a stack's barriers are for the film's middle, between faces whose own can differ by 2 eV. An insulator that is grown on a sheet may meet it quite differently, and its screening of the sheet's gap isn't included.", "A stack has a gap if r²SCAN gives it over 0.3 eV at its one k-point. The others are averaged in, and the mean is unsound if they are the majority.", "By our own rule, a cell is partly crystallised if its cations' strongest Bragg peak is over half a perfect crystal's. Glassy ones have 0.15 to 0.4 of it, and some lie between.", "The hybrid's gaps of these glasses can miss those of real films by about 2 eV either way. Silica's is 9.9 eV against a measured 8.9 (Afanas'ev and Stesmans, 2000).", "The quick quench leaves defects in some films, such as molecules of water, or silicon with under four anions."], "against_photoemission": "This very pair wasn't compared. In the check's SiO₂ on multilayer MoTe₂, the insulator's conduction edge over the channel's valence edge is 0.28 eV below one group's measured value. Nitrogen moves the valence edge, and this design may miss by another amount.", "this_stack": {"electron_barrier_ev": 0.912, "hole_barrier_ev": 3.181, "r2scan_gap_at_one_k_point_ev": 0.949}, "mean_of_all_stacks": {"electron_barrier_ev": 0.957, "hole_barrier_ev": 3.138, "percent_with_a_gap": 93.75}, "partly_crystallised": false, "strongest_bragg_peak_of_the_cations": 0.143, "closest_pair_across_without_hydrogen": {"atoms": "Te–N", "angstrom": 3.29}, "hydrogens_on_no_anion": 0, "oxygens_with_two_or_more_hydrogens": 0, "silicons_with_under_four_anions": 0, "quench_ps": 14.4, "structure_from_learned_potential": {"lattice_angstrom": [[12.271, 0.0, 0.0], [-6.135, 10.627, 0.0], [0.0, 0.0, 28.372]], "sites_fractional": [["Mo", 0.1837, 0.6821, 0.0555], ["Te", 0.852, 0.3485, 0.9923], ["Te", 0.8496, 0.3482, 0.1185], ["Mo", 0.3511, 0.0166, 0.055], ["Te", 0.0182, 0.6811, 0.9914], ["Te", 0.0163, 0.6817, 0.1187], ["Mo", 0.1827, 0.1806, 0.0534], ["Te", 0.8513, 0.848, 0.9906], ["Te", 0.8496, 0.847, 0.1173], ["Mo", 0.3502, 0.5169, 0.0536], ["Te", 0.0168, 0.1828, 0.9907], ["Te", 0.0175, 0.1799, 0.118], ["Mo", 0.5164, 0.8483, 0.0546], ["Te", 0.1813, 0.5146, 0.9917], ["Te", 0.1847, 0.5155, 0.1184], ["Mo", 0.5183, 0.348, 0.0531], ["Te", 0.184, 0.0136, 0.9906], ["Te", 0.1832, 0.0155, 0.1176], ["Mo", 0.6833, 0.6815, 0.0536], ["Te", 0.3503, 0.3487, 0.9902], ["Te", 0.351, 0.3495, 0.1149], ["Mo", 0.8519, 0.015, 0.0538], ["Te", 0.5166, 0.683, 0.9903], ["Te", 0.5171, 0.6816, 0.1173], ["Mo", 0.6833, 0.1821, 0.0546], ["Te", 0.35, 0.8497, 0.9923], ["Te", 0.3514, 0.8504, 0.1186], ["Mo", 0.8508, 0.5154, 0.055], ["Te", 0.517, 0.1799, 0.9904], ["Te", 0.5178, 0.1833, 0.118], ["Mo", 0.0173, 0.8477, 0.0544], ["Te", 0.6857, 0.515, 0.9904], ["Te", 0.6822, 0.5145, 0.1171], ["Mo", 0.0173, 0.3478, 0.0556], ["Te", 0.6832, 0.0147, 0.9912], ["Te", 0.6854, 0.0148, 0.1164], ["O", 0.2333, 0.3889, 0.6495], ["Si", 0.8082, 0.1728, 0.5334], ["Si", 0.3034, 0.2677, 0.2783], ["Ta", 0.0208, 0.0348, 0.7813], ["Si", 0.0256, 0.4995, 0.2973], ["Si", 0.8406, 0.1229, 0.8264], ["O", 0.7727, 0.3306, 0.8803], ["Si", 0.3514, 0.0479, 0.2792], ["O", 0.4962, 0.0958, 0.6284], ["O", 0.0407, 0.6522, 0.5218], ["Ta", 0.3898, 0.4933, 0.5049], ["Ta", 0.9337, 0.9677, 0.3708], ["O", 0.4463, 0.4102, 0.4671], ["Ta", 0.5399, 0.7541, 0.637], ["O", 0.9343, 0.2665, 0.8442], ["O", 0.0749, 0.1078, 0.4036], ["Ta", 0.7541, 0.7196, 0.458], ["O", 0.8024, 0.5992, 0.2254], ["O", 0.6274, 0.8702, 0.6835], ["O", 0.404, 0.1134, 0.719], ["O", 0.1201, 0.5013, 0.5012], ["N", 0.592, 0.2608, 0.5537], ["N", 0.6789, 0.8245, 0.5919], ["O", 0.6157, 0.6976, 0.8465], ["Si", 0.1543, 0.6107, 0.855], ["Ta", 0.3993, 0.4556, 0.6242], ["Si", 0.9157, 0.5729, 0.4896], ["N", 0.9016, 0.1278, 0.371], ["O", 0.2176, 0.366, 0.5154], ["O", 0.3775, 0.7395, 0.354], ["O", 0.7247, 0.1055, 0.3011], ["Si", 0.682, 0.3148, 0.4989], ["N", 0.1054, 0.6574, 0.283], ["O", 0.0234, 0.9029, 0.3367], ["O", 0.9295, 0.3874, 0.6492], ["O", 0.793, 0.8201, 0.5204], ["O", 0.111, 0.5435, 0.5882], ["N", 0.9359, 0.9372, 0.7231], ["O", 0.9213, 0.0508, 0.8302], ["O", 0.598, 0.04, 0.2208], ["O", 0.9868, 0.4814, 0.3535], ["Ta", 0.0866, 0.7847, 0.3249], ["Si", 0.5594, 0.4182, 0.4304], ["Si", 0.0535, 0.5734, 0.3974], ["O", 0.2042, 0.5377, 0.8215], ["N", 0.6759, 0.128, 0.6901], ["N", 0.2609, 0.699, 0.8967], ["Si", 0.8983, 0.7003, 0.6285], ["O", 0.6166, 0.4884, 0.5553], ["O", 0.0261, 0.7679, 0.7369], ["Ta", 0.6507, 0.6599, 0.5622], ["N", 0.5195, 0.9714, 0.7571], ["O", 0.6359, 0.5943, 0.7512], ["O", 0.8131, 0.118, 0.77], ["Ta", 0.2413, 0.3105, 0.7074], ["O", 0.3521, 0.2769, 0.2237], ["O", 0.9284, 0.9983, 0.5892], ["O", 0.1208, 0.7071, 0.8277], ["O", 0.8094, 0.685, 0.5859], ["O", 0.6598, 0.855, 0.7772], ["Ta", 0.0299, 0.7807, 0.8029], ["Si", 0.1432, 0.6136, 0.5374], ["O", 0.9051, 0.6605, 0.3194], ["O", 0.5908, 0.6441, 0.4987], ["O", 0.4922, 0.4021, 0.3784], ["O", 0.6192, 0.4844, 0.3007], ["O", 0.1419, 0.1502, 0.6668], ["Si", 0.5715, 0.3639, 0.5865], ["N", 0.6282, 0.4393, 0.8349], ["O", 0.5462, 0.6379, 0.3379], ["O", 0.2804, 0.7421, 0.5381], ["O", 0.6397, 0.4112, 0.6389], ["O", 0.3351, 0.1638, 0.2999], ["Si", 0.2898, 0.5711, 0.7743], ["O", 0.5118, 0.8274, 0.5082], ["N", 0.0935, 0.9538, 0.8119], ["O", 0.7909, 0.0335, 0.5257], ["N", 0.9938, 0.8558, 0.6473], ["O", 0.958, 0.6111, 0.6224], ["O", 0.8946, 0.1135, 0.6632], ["O", 0.3689, 0.6059, 0.4692], ["O", 0.6281, 0.9714, 0.3752], ["O", 0.7688, 0.9157, 0.3334], ["O", 0.7091, 0.0711, 0.8552], ["O", 0.4815, 0.0539, 0.2947], ["N", 0.4396, 0.5656, 0.5705], ["O", 0.4228, 0.3276, 0.5989], ["O", 0.1492, 0.1902, 0.7592], ["N", 0.5636, 0.5947, 0.6484], ["O", 0.4372, 0.634, 0.7875], ["Ta", 0.6895, 0.3526, 0.7929], ["Si", 0.2786, 0.7041, 0.6907], ["O", 0.8154, 0.4445, 0.515], ["O", 0.4228, 0.0051, 0.8658], ["N", 0.817, 0.6599, 0.6835], ["O", 0.664, 0.5719, 0.4236], ["Si", 0.8014, 0.9282, 0.5563], ["Ta", 0.6843, 0.6123, 0.8135], ["O", 0.5463, 0.871, 0.2903], ["Ta", 0.9853, 0.0173, 0.6535], ["N", 0.1425, 0.7382, 0.3817], ["Ta", 0.7889, 0.5323, 0.2804], ["Si", 0.0402, 0.2209, 0.3985], ["O", 0.8831, 0.4417, 0.2739], ["N", 0.8486, 0.8538, 0.4177], ["O", 0.6014, 0.1863, 0.8045], ["Si", 0.5502, 0.7586, 0.8124], ["O", 0.365, 0.8036, 0.438], ["N", 0.617, 0.3346, 0.452], ["Si", 0.428, 0.8489, 0.5477], ["N", 0.3552, 0.4116, 0.3059], ["Si", 0.0305, 0.5348, 0.6345], ["O", 0.9606, 0.2727, 0.5346], ["O", 0.5612, 0.7658, 0.4201], ["Si", 0.0818, 0.3541, 0.4997], ["O", 0.0201, 0.4989, 0.8762], ["O", 0.4787, 0.9994, 0.5457], ["Si", 0.4608, 0.758, 0.4583], ["Ta", 0.4666, 0.0303, 0.6924], ["N", 0.7293, 0.1557, 0.5879], ["O", 0.3358, 0.8544, 0.6831], ["O", 0.4605, 0.825, 0.6004], ["O", 0.8663, 0.4163, 0.8003], ["O", 0.1193, 0.4387, 0.2887], ["Ta", 0.6711, 0.9901, 0.7345], ["Ta", 0.5556, 0.7981, 0.3501], ["N", 0.8587, 0.6985, 0.8199], ["Si", 0.9053, 0.3798, 0.8509], ["O", 0.2456, 0.4407, 0.7453], ["Ta", 0.8127, 0.2052, 0.6486], ["Ta", 0.6479, 0.5213, 0.6896], ["O", 0.2707, 0.6747, 0.7468], ["Ta", 0.5366, 0.0055, 0.8289], ["O", 0.4966, 0.8325, 0.8422], ["Si", 0.568, 0.1228, 0.5784], ["O", 0.4089, 0.3742, 0.6961], ["Si", 0.7607, 0.0475, 0.3466], ["O", 0.865, 0.67, 0.4811], ["O", 0.1442, 0.3353, 0.3659], ["O", 0.9542, 0.5416, 0.4385], ["O", 0.6633, 0.3987, 0.7345], ["O", 0.1558, 0.2371, 0.2813], ["Si", 0.5054, 0.4876, 0.3322], ["Si", 0.5852, 0.0164, 0.2776], ["Si", 0.9401, 0.8051, 0.7041], ["O", 0.2375, 0.9159, 0.2998], ["O", 0.3726, 0.6583, 0.6686], ["O", 0.0422, 0.2893, 0.4482], ["O", 0.3388, 0.0458, 0.2221], ["Si", 0.191, 0.3667, 0.312], ["O", 0.7326, 0.2099, 0.4962], ["O", 0.1854, 0.5761, 0.4086], ["O", 0.1334, 0.6139, 0.6745], ["Si", 0.2765, 0.7245, 0.394], ["H", 0.3527, 0.3421, 0.2047], ["H", 0.3472, 0.1237, 0.2102], ["H", 0.1911, 0.6894, 0.2681], ["H", 0.6731, 0.0451, 0.2081], ["H", 0.3409, 0.6944, 0.8964], ["H", 0.2889, 0.7917, 0.8927], ["H", 0.6182, 0.4137, 0.8695], ["H", 0.732, 0.2422, 0.8885]]}, "structure_after_r2scan": {"lattice_angstrom": [[12.271, 0.0, 0.0], [-6.135, 10.627, 0.0], [0.0, 0.0, 28.372]], "sites_fractional": [["Mo", 0.2222, 0.7166, 0.0508], ["Te", 0.8909, 0.3827, 0.9895], ["Te", 0.8909, 0.3847, 0.1145], ["Mo", 0.3928, 0.0535, 0.0508], ["Te", 0.058, 0.7169, 0.9865], ["Te", 0.0578, 0.7178, 0.1151], ["Mo", 0.2221, 0.2162, 0.0499], ["Te", 0.8913, 0.8835, 0.9873], ["Te", 0.891, 0.8824, 0.1135], ["Mo", 0.3931, 0.554, 0.0507], ["Te", 0.0574, 0.2173, 0.9863], ["Te", 0.059, 0.2158, 0.1151], ["Mo", 0.5586, 0.8827, 0.0513], ["Te", 0.2225, 0.548, 0.9887], ["Te", 0.2248, 0.5509, 0.1144], ["Mo", 0.5606, 0.3833, 0.0501], ["Te", 0.2247, 0.0501, 0.9868], ["Te", 0.2235, 0.0508, 0.1132], ["Mo", 0.7219, 0.7162, 0.0503], ["Te", 0.3923, 0.3852, 0.9875], ["Te", 0.3921, 0.3849, 0.1119], ["Mo", 0.8941, 0.0521, 0.0505], ["Te", 0.5573, 0.7185, 0.9865], ["Te", 0.5582, 0.7173, 0.115], ["Mo", 0.7221, 0.216, 0.0517], ["Te", 0.3921, 0.885, 0.9887], ["Te", 0.3906, 0.8845, 0.1141], ["Mo", 0.8923, 0.5535, 0.0509], ["Te", 0.5593, 0.217, 0.9868], ["Te", 0.5573, 0.2179, 0.1153], ["Mo", 0.0583, 0.8821, 0.0503], ["Te", 0.7257, 0.5514, 0.9868], ["Te", 0.7239, 0.5508, 0.1139], ["Mo", 0.058, 0.3806, 0.0517], ["Te", 0.7248, 0.0505, 0.988], ["Te", 0.7269, 0.0502, 0.1136], ["O", 0.2192, 0.376, 0.6553], ["Si", 0.7963, 0.1644, 0.5346], ["Si", 0.2933, 0.252, 0.2778], ["Ta", 0.0045, 0.0252, 0.7826], ["Si", 0.0181, 0.4847, 0.3001], ["Si", 0.8323, 0.1252, 0.8276], ["O", 0.7665, 0.3539, 0.8747], ["Si", 0.3447, 0.0337, 0.2782], ["O", 0.4812, 0.0818, 0.6289], ["O", 0.0292, 0.6443, 0.5235], ["Ta", 0.3798, 0.4831, 0.5059], ["Ta", 0.9297, 0.9586, 0.3713], ["O", 0.4346, 0.3999, 0.4672], ["Ta", 0.5378, 0.7527, 0.6373], ["O", 0.9238, 0.2675, 0.8468], ["O", 0.066, 0.0975, 0.4057], ["Ta", 0.7411, 0.7109, 0.4575], ["O", 0.8007, 0.585, 0.2279], ["O", 0.6162, 0.8687, 0.6843], ["O", 0.3762, 0.0897, 0.717], ["O", 0.1075, 0.4917, 0.5031], ["N", 0.5769, 0.2519, 0.5558], ["N", 0.6754, 0.8174, 0.5936], ["O", 0.6316, 0.7165, 0.8476], ["Si", 0.1521, 0.6132, 0.8544], ["Ta", 0.3864, 0.4592, 0.627], ["Si", 0.9037, 0.5644, 0.4911], ["N", 0.894, 0.1184, 0.372], ["O", 0.2064, 0.3571, 0.5169], ["O", 0.3698, 0.7235, 0.3564], ["O", 0.7159, 0.0893, 0.3012], ["Si", 0.6708, 0.3082, 0.5012], ["N", 0.0987, 0.6426, 0.2859], ["O", 0.0189, 0.8926, 0.3378], ["O", 0.9209, 0.3824, 0.6502], ["O", 0.7806, 0.811, 0.5206], ["O", 0.1047, 0.5399, 0.5901], ["N", 0.9205, 0.9306, 0.7233], ["O", 0.9106, 0.0505, 0.8309], ["O", 0.5884, 0.0197, 0.22], ["O", 0.9818, 0.4697, 0.3566], ["Ta", 0.0804, 0.7731, 0.3256], ["Si", 0.5489, 0.4096, 0.4311], ["Si", 0.0464, 0.5648, 0.3998], ["O", 0.2021, 0.536, 0.8231], ["N", 0.665, 0.1255, 0.689], ["N", 0.2562, 0.7141, 0.8934], ["Si", 0.8898, 0.694, 0.6293], ["O", 0.603, 0.4774, 0.5559], ["O", 0.0179, 0.765, 0.7345], ["Ta", 0.6427, 0.6495, 0.5631], ["N", 0.5168, 0.9748, 0.7568], ["O", 0.6129, 0.5894, 0.7484], ["O", 0.809, 0.1227, 0.7704], ["Ta", 0.2387, 0.3011, 0.7109], ["O", 0.3344, 0.2592, 0.2225], ["O", 0.9219, 0.995, 0.5884], ["O", 0.1107, 0.6978, 0.8228], ["O", 0.8018, 0.6716, 0.5854], ["O", 0.6527, 0.8587, 0.7771], ["Ta", 0.0074, 0.7586, 0.8003], ["Si", 0.1327, 0.6061, 0.5385], ["O", 0.8996, 0.6483, 0.3212], ["O", 0.5791, 0.631, 0.5003], ["O", 0.4819, 0.3887, 0.3791], ["O", 0.6104, 0.4692, 0.3016], ["O", 0.1312, 0.14, 0.6685], ["Si", 0.5552, 0.3551, 0.5889], ["N", 0.5944, 0.4314, 0.8334], ["O", 0.5381, 0.6235, 0.339], ["O", 0.2709, 0.7347, 0.5386], ["O", 0.627, 0.4009, 0.6408], ["O", 0.3299, 0.1507, 0.2988], ["Si", 0.2948, 0.5641, 0.7787], ["O", 0.5043, 0.8175, 0.5096], ["N", 0.0572, 0.9278, 0.8135], ["O", 0.778, 0.0245, 0.5265], ["N", 0.9796, 0.8498, 0.6472], ["O", 0.9567, 0.6106, 0.6268], ["O", 0.8783, 0.1028, 0.6645], ["O", 0.3603, 0.5968, 0.4707], ["O", 0.6214, 0.9555, 0.3759], ["O", 0.7662, 0.9053, 0.334], ["O", 0.6998, 0.0703, 0.855], ["O", 0.4743, 0.038, 0.2937], ["N", 0.4287, 0.5599, 0.5709], ["O", 0.4105, 0.3294, 0.6023], ["O", 0.1433, 0.1756, 0.7613], ["N", 0.5594, 0.5917, 0.6466], ["O", 0.4402, 0.6285, 0.7965], ["Ta", 0.6881, 0.3618, 0.7981], ["Si", 0.2769, 0.6867, 0.6903], ["O", 0.8053, 0.4361, 0.5176], ["O", 0.41, 0.0071, 0.8615], ["N", 0.8053, 0.6538, 0.684], ["O", 0.6516, 0.5628, 0.4233], ["Si", 0.7932, 0.9206, 0.5564], ["Ta", 0.6605, 0.6038, 0.8115], ["O", 0.5389, 0.8549, 0.2912], ["Ta", 0.9743, 0.0124, 0.6535], ["N", 0.1364, 0.728, 0.3832], ["Ta", 0.7828, 0.5174, 0.2826], ["Si", 0.0316, 0.2106, 0.4], ["O", 0.8756, 0.4253, 0.2773], ["N", 0.8438, 0.844, 0.4185], ["O", 0.5985, 0.1942, 0.8046], ["Si", 0.5515, 0.7659, 0.816], ["O", 0.3618, 0.7958, 0.4387], ["N", 0.6082, 0.3286, 0.4539], ["Si", 0.4189, 0.8401, 0.548], ["N", 0.3469, 0.3963, 0.3059], ["Si", 0.0248, 0.5291, 0.6368], ["O", 0.949, 0.2634, 0.5362], ["O", 0.5588, 0.7546, 0.4226], ["Si", 0.0709, 0.3448, 0.501], ["O", 0.0207, 0.5013, 0.8771], ["O", 0.4688, 0.9905, 0.5459], ["Si", 0.4557, 0.7484, 0.4593], ["Ta", 0.4524, 0.0169, 0.6928], ["N", 0.7171, 0.1482, 0.5887], ["O", 0.3335, 0.8373, 0.6828], ["O", 0.454, 0.8177, 0.6008], ["O", 0.8674, 0.421, 0.7997], ["O", 0.1107, 0.4227, 0.2913], ["Ta", 0.6692, 0.9939, 0.7344], ["Ta", 0.5472, 0.7837, 0.3507], ["N", 0.8317, 0.656, 0.8107], ["Si", 0.9034, 0.3868, 0.8512], ["O", 0.2532, 0.4318, 0.7515], ["Ta", 0.803, 0.2008, 0.6489], ["Ta", 0.6383, 0.514, 0.6911], ["O", 0.2854, 0.6662, 0.7463], ["Ta", 0.5303, 0.0109, 0.8281], ["O", 0.4926, 0.8386, 0.8428], ["Si", 0.5559, 0.1135, 0.5792], ["O", 0.4066, 0.3713, 0.6976], ["Si", 0.7541, 0.0345, 0.347], ["O", 0.8478, 0.657, 0.4825], ["O", 0.1398, 0.3244, 0.3684], ["O", 0.9451, 0.5345, 0.4403], ["O", 0.6628, 0.4035, 0.738], ["O", 0.1455, 0.2192, 0.2847], ["Si", 0.497, 0.4731, 0.3322], ["Si", 0.578, 0.0003, 0.2767], ["Si", 0.9267, 0.8003, 0.704], ["O", 0.2306, 0.9023, 0.2996], ["O", 0.3631, 0.6346, 0.6644], ["O", 0.0304, 0.2785, 0.4498], ["O", 0.332, 0.0301, 0.2214], ["Si", 0.1835, 0.3514, 0.3139], ["O", 0.7198, 0.202, 0.4981], ["O", 0.1776, 0.5672, 0.4127], ["O", 0.129, 0.5981, 0.6778], ["Si", 0.2693, 0.7138, 0.3958], ["H", 0.3368, 0.325, 0.2032], ["H", 0.3339, 0.104, 0.2084], ["H", 0.1822, 0.6749, 0.2691], ["H", 0.6591, 0.0207, 0.2048], ["H", 0.3297, 0.7037, 0.903], ["H", 0.2885, 0.8066, 0.8863], ["H", 0.5335, 0.3829, 0.8598], ["H", 0.7269, 0.3033, 0.9024]]}, "definitions": "The barrier for holes is the channel's valence edge less the insulator's, and that for electrons is the insulator's conduction edge less the channel's. By our own rule, the glass's valence edge passes over one filled level for every 20 anions, which in oxides usually puts it 0.2 to 0.7 eV under the highest, and with nitrogen can put it further. Its conduction edge passes over up to as many empty levels that are spread over fewer than ten atoms.", "run_times": ["r²SCAN and HSE06 on the channel in our DFT code, 2 runs (3 to 12 atoms): 17 to 235 s each on 16 vCPUs (AMD EPYC, Intel Xeon).", "melt, quench and vibrations of the glass with PET-MAD, 6 runs (105 atoms): 845 to 952 s each on 4 vCPUs (Intel Xeon).", "r²SCAN relaxation of the glass in our DFT code, 6 runs (105 atoms): 141 to 367 s each on 16 vCPUs (AMD EPYC, Intel Xeon).", "levels of the glass in our DFT code, once with HSE06 and twice with dielectric-dependent PBE0, 6 runs (105 atoms): 187 to 433 s each on 16 vCPUs (AMD EPYC, Intel Xeon).", "melt and quench of the film with PET-MAD, 16 runs (162 atoms): 2,442 to 3,248 s each on 4 vCPUs (AMD EPYC).", "relaxation of the sheet on the film with PET-MAD and D3, 16 runs (198 atoms): 333 to 951 s each on 4 vCPUs (AMD EPYC, Intel Xeon).", "r²SCAN+rVV10 relaxation of the stack in our DFT code, 16 runs (198 atoms): 106 to 210 s each on 16 vCPUs (AMD EPYC, Intel Xeon)."]}